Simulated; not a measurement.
{"title": "Electromigration barriers: the Rh adatom on RhSi(110)", "crystal": {"formula": "RhSi", "structure": "B20", "space group": "P2_13 (198)", "r²SCAN conventional cell's edges in Å, and its angles": [4.683, 4.683, 4.683, 90.0, 90.0, 90.0]}, "face": "An ideal cut, bare and relaxed, with no search for a reconstruction or segregation. It has Si outermost. Of this plane's 6 ideal cuts it's the lowest in r²SCAN, at the exact composition. Those cuts are all between whole layers. A face with only part of its top layer wasn't among them, and can be lower.", "method": "Plane-wave PAW DFT, in a periodic slab of 92 atoms, 8.8 Å thick, with its lowest layers held, about 15 Å of vacuum and a dipole correction, at the perfect crystal's lattice at 0 K, with no spin–orbit coupling or zero-point energy. The learned potential PET-MAD proposed the starting structures, and gives none of the values. Structures and vibrations are r²SCAN's, without spin, with 0.25 eV of Gaussian smearing and k-points about 0.24 Å⁻¹ apart. Energies are single points on an interpolated mesh that is twice as fine, extrapolated from 0.15 eV of smearing to none, each with a search for lower electronic and magnetic states at 0.27 Å⁻¹. PBEsol and RPBE take those structures, scaled to their own volumes of the crystal. The smooth cutoff's middle is 450 eV in r²SCAN and 360 eV in the others. The vibrations of form 2 were run separately, in 9 minutes on an H100, and aren't among its listed runs.", "lab_check": "This method missed its lab check. The main method differed from 11 measured barriers of a metal's own adatom, on faces of Al, Cu, Ir, Rh and W, by 22% on average (9 too high), and gave no value for 1 more. Our limit for passing is 20%. Vacancies, formation energies and compounds' faces are unchecked.", "our_tests": "In r²SCAN, on pure metals, larger slabs moved 47 defects' easiest barriers on average by 5% of their mean size (0.29 eV at most, and 8 by over 10%), their formation energies by 10% (0.22 eV, and 22), and 39 activation energies by 4% (0.28 eV, and 7). Denser k-points moved barriers and activation energies by under 1% on average, and δD's prefactor by up to twofold. Compounds' faces weren't tested so. A search can miss a lower form or route. ", "about": "As this defect travels it carries 1 Rh atom with it. A migration barrier is the highest saddle of the lowest route found on which the defect advances without end, over the lowest form that has the same atoms, which needn't lie on that route. How much it carries depends on its number too, so the activation energy adds its formation energy, with atoms taken from or given to the bulk. That is an effective energy at 300 °C, with the chemical potentials that the bulk's single defects set at the exact composition. δD is its number per area in equilibrium, with its vibrations' entropy, times its diffusion coefficient and an atom's volume, on a terrace with no steps or thermal expansion. Neither δD nor the activation energy is given where it forms for under 0.15 eV in this slab, since a face with so cheap a defect wouldn't stay as it was cut. Rates are from classical harmonic transition-state theory, with the forms in equilibrium with each other, and are poor for barriers under about 0.15 eV. All methods use r²SCAN's vibrations of all the free atoms, in which any mode under 0.7 THz counts as that, but for a saddle's unstable one. Diffusion is that of a walk on the listed hops. A hop with no prefactor of its own takes that of r²SCAN's limiting one, and a form with no vibrations of its own takes the entropy of r²SCAN's lowest. The walk's count of parallel paths can be threefold off. The temperatures stand for a working chip, an accelerated test and the hottest step in making its wiring, at zero pressure. The current's force isn't calculated here. Lengths are in Å, volumes in Å³, charges in e and moments in μB. Bader charges are rough, and are left out where the program found their basins unstable.", "search": {"about": "The potential tried the extra atom's hops, alone and in exchange with a neighbour. The defect could have at most two further misplaced atoms or empty sites, within about 5 Å, and no deeper than 1.6 Å. That width left out its displaced neighbours. A second search, from another seed, went on from the first. It sought no saddle over 7 eV. r²SCAN screened the likely hops by single points, and refined the lowest routes by climbing-image elastic bands.", "on the potential": {"forms": 9, "elastic bands": 172}, "in r²SCAN": {"single points": 23, "relaxations": 4, "elastic bands": 6}}, "supercell": [[9.3657, -6.6226, 0.0], [9.3657, 6.6226, 0.0], [0.0, 0.0, 24.0]], "top layers of the clean face, in r²SCAN": {"Si": {"mean Bader charge": 0.57}, "Rh": {"mean Bader charge": -0.74}}, "forms, with energies over each method's lowest": [{"form": 1, "energy, eV": {"r²SCAN": 0.0, "PBEsol": 0.0, "RPBE": 0.0}, "in r²SCAN": {"parts": [{"part": "Rh adatom", "height over the top": 1.03, "straight beneath": "no atom", "neighbours": {"Si": "1 at 2.21, 1 at 2.25", "Rh": "2 at 2.78"}, "Bader charge": -0.84}], "structure": {"elements, in order": "Si20Rh20Si24Rh29", "positions": [[10.1055, -4.3576, 6.5], [12.447, -0.6094, 8.1556], [13.3087, -3.3113, 8.765], [10.9673, -4.967, 9.2019], [10.1055, -1.0463, 9.8113], [5.4227, 2.265, 6.5], [17.1299, -0.6094, 8.1556], [8.6259, 3.3113, 8.765], [6.2845, 1.6556, 9.2019], [14.7884, -1.0463, 9.8113], [10.1055, 2.265, 6.5], [3.0813, -0.6094, 8.1556], [13.3087, 3.3113, 8.765], [10.9673, 1.6556, 9.2019], [10.1055, 5.5763, 9.8113], [14.7884, 2.265, 6.5], [7.7642, -0.6094, 8.1556], [8.6259, -3.3113, 8.765], [15.6502, 1.6556, 9.2019], [5.4227, -1.0463, 9.8113], [13.3339, -2.3007, 6.5], [3.056, 1.6556, 7.145], [0.7146, 0.0, 7.5106], [10.9925, -2.6663, 8.1556], [3.9682, 1.0106, 9.8113], [8.6511, 4.3219, 6.5], [7.7389, 1.6556, 7.145], [5.3975, 0.0, 7.5106], [6.3097, 3.9563, 8.1556], [8.6511, 1.0106, 9.8113], [3.9682, -2.3007, 6.5], [12.4217, 1.6556, 7.145], [10.0803, 0.0, 7.5106], [10.9925, 3.9563, 8.1556], [13.3339, 1.0106, 9.8113], [8.6511, -2.3007, 6.5], [7.7389, -4.967, 7.145], [14.7632, 0.0, 7.5106], [6.3097, -2.6663, 8.1556], [8.6511, -5.612, 9.8113], [12.4317, -3.9364, 11.4665], [3.9269, 0.0255, 12.0716], [10.9468, -1.6655, 12.5191], [10.0932, -4.435, 13.2745], [13.1988, -3.2775, 15.2952], [7.7434, 2.6758, 11.4542], [8.6041, 0.0236, 12.0839], [15.6484, -1.6848, 12.5013], [5.4251, 2.2112, 13.3474], [17.0748, -0.5698, 14.7119], [8.6802, 3.408, 15.2479], [12.4233, 2.6731, 11.4499], [13.2713, 0.02, 12.0851], [10.9606, 4.9476, 12.5053], [10.1057, 2.1859, 13.3014], [2.9918, -0.6175, 14.6989], [13.3391, 3.3916, 15.2493], [7.7385, -3.9412, 11.4472], [17.9771, 0.0155, 12.0673], [6.2587, -1.6623, 12.4979], [14.7876, 2.1975, 13.2921], [7.6722, -0.596, 14.6844], [8.6223, -3.2045, 15.2373], [12.3469, -0.5812, 14.7649], [12.4184, -1.647, 10.4331], [10.0761, -3.3002, 10.8183], [1.6483, 0.6761, 11.4489], [13.3112, -2.391, 13.0429], [3.02, 1.6292, 13.8665], [0.5989, -0.0888, 14.0106], [10.9329, -2.6806, 14.6767], [7.7367, 4.9665, 10.4173], [5.3862, 3.3267, 10.8104], [6.3214, 0.6724, 11.4475], [8.6561, 4.2409, 12.9972], [7.7141, 1.6479, 13.8326], [5.2695, -0.0881, 14.0162], [6.4083, 4.046, 14.7195], [3.0496, -1.6512, 10.4215], [10.0759, 3.3179, 10.7899], [10.9934, 0.6651, 11.4451], [3.9509, -2.3821, 13.0061], [12.3924, 1.6382, 13.8325], [9.9742, -0.0882, 14.0459], [11.0167, 3.9843, 14.7064], [7.7303, -1.6563, 10.4063], [5.388, -3.3046, 10.7977], [15.6915, 0.6642, 11.4507], [8.5958, -2.3464, 12.9927], [7.7175, -4.9666, 13.82], [14.6822, -0.0835, 13.9887], [6.3151, -2.6315, 14.7035], [13.8038, -1.3972, 16.2767]]}}}, {"form": 2, "energy, eV": {"r²SCAN": 0.21, "PBEsol": 0.12, "RPBE": 0.27}, "in r²SCAN": {"parts": [{"part": "Rh adatom", "height over the top": 0.44, "straight beneath": "Si, 2.4 down", "neighbours": {"Si": "1 at 2.22, 1 at 2.39", "Rh": "1 at 2.63, 1 at 2.68, 1 at 2.91"}}], "its vibrations' entropy over form 1's, in k": 0.0, "its share of these defects at 300 °C": 0.01}}, {"form": 3, "energy, eV": {"r²SCAN": 0.41, "PBEsol": 0.48, "RPBE": 0.43}, "in r²SCAN": {"parts": [{"part": "Rh adatom", "height over the top": 0.82, "straight beneath": "no atom", "neighbours": {"Si": "1 at 2.26, 1 at 2.38, 1 at 2.50", "Rh": "1 at 2.70, 1 at 2.76"}}], "other atoms far off any site, with that distance": [["Si", 0.79]]}}, {"form": 4, "energy, eV": {"r²SCAN": 0.59, "PBEsol": 0.57, "RPBE": 0.57}, "in r²SCAN": {"parts": [{"part": "Rh adatom", "height over the top": 0.91, "straight beneath": "Rh, 2.6 down", "neighbours": {"Si": "1 at 2.31, 1 at 2.33", "Rh": "1 at 2.61, 1 at 2.95"}}]}}], "hops, with energies likewise": [{"hop": 1, "from form": 2, "to form": 3, "moves": ["Rh goes 1.16 Å"], "saddle, eV": {"r²SCAN": 0.43, "PBEsol": 0.41, "RPBE": 0.44}}, {"hop": 2, "from form": 3, "to form": 4, "moves": ["Rh goes 1.66 Å"], "saddle, eV": {"r²SCAN": 0.65, "PBEsol": 0.67, "RPBE": 0.6}, "r²SCAN Vineyard prefactor from form 1, THz": 2.5}, {"hop": 3, "from form": 4, "to form": 2, "moves": ["Rh goes 2.12 Å"], "saddle, eV": {"r²SCAN": 0.67, "PBEsol": 0.54, "RPBE": 0.67}, "r²SCAN Vineyard prefactor from form 1, THz": 7.9}, {"hop": 4, "from form": 1, "to form": 2, "moves": ["Rh goes 3.4 Å"], "saddle, eV": {"r²SCAN": 1.28, "PBEsol": 1.3, "RPBE": 1.21}, "r²SCAN Vineyard prefactor from form 1, THz": 7.5}, {"hop": 5, "from form": 2, "to form": 1, "moves": ["Rh goes 3.53 Å"], "saddle, eV": {"r²SCAN": 1.26, "PBEsol": 1.47, "RPBE": 1.21}, "r²SCAN Vineyard prefactor from form 1, THz": 0.88}], "directions": {"along [001]": {"the hops in one period of r²SCAN's route, each in some orientation and sense": [3, 1, 2], "limiting hop": {"r²SCAN": 3, "PBEsol": 2, "RPBE": 3}, "migration barrier, eV": {"r²SCAN": 0.67, "PBEsol": 0.67, "RPBE": 0.67, "spread": "0.01 eV, or 1% of their mean size"}, "form 1 isn't on this route, whose barrier from its own lowest form is, in eV": {"r²SCAN": 0.46, "PBEsol": 0.54, "RPBE": 0.4}, "activation energy, with its formation, eV": {"r²SCAN": 1.83, "PBEsol": 1.95, "RPBE": 1.64, "spread": "0.31 eV, or 17% of their mean size"}, "rates": {"r²SCAN unstable mode, i THz": 1.3, "r²SCAN Vineyard prefactor from form 1, in the fixed cell, THz": 7.9, "prefactor in a method with another limiting hop or lowest form, from r²SCAN's vibrations of those, as used, THz": {"PBEsol": 2.5}, "log10 of the passages over one such saddle each way, per second, over the number of defects in the lowest form": {"100 °C": {"r²SCAN": 3.8, "PBEsol": 3.4, "RPBE": 3.9, "spread": 0.5}, "300 °C": {"r²SCAN": 7.0, "PBEsol": 6.5, "RPBE": 7.0, "spread": 0.5}, "400 °C": {"r²SCAN": 7.8, "PBEsol": 7.4, "RPBE": 7.9, "spread": 0.5}}}, "log10 of the defect's own diffusion coefficient at 300 °C, in cm²/s": {"r²SCAN": -8.2, "PBEsol": -8.2, "RPBE": -7.9}, "log10 of δD, in cm³/s": {"100 °C": {"r²SCAN": -35.3, "PBEsol": -37.0, "RPBE": -32.4, "spread": 4.6}, "300 °C": {"r²SCAN": -26.7, "PBEsol": -27.8, "RPBE": -24.8, "spread": 3.0}, "400 °C": {"r²SCAN": -24.4, "PBEsol": -25.3, "RPBE": -22.7, "spread": 2.6}}, "limiting saddle, in r²SCAN": {"moving atoms": [{"element": "Rh", "off the straight line": 0.12, "neighbours": {"Si": "1 at 2.38, 1 at 2.66, 1 at 2.86, 1 at 3.08", "Rh": "1 at 2.63, 1 at 2.72, 1 at 2.77"}, "Bader charge": -0.24}], "structure": {"elements, in order": "Si20Rh20Si24Rh29", "positions": [[10.1055, -4.3576, 6.5], [12.447, -0.6094, 8.1556], [13.3087, -3.3113, 8.765], [10.9673, -4.967, 9.2019], [10.1055, -1.0463, 9.8113], [5.4227, 2.265, 6.5], [17.1299, -0.6094, 8.1556], [8.6259, 3.3113, 8.765], [6.2845, 1.6556, 9.2019], [14.7884, -1.0463, 9.8113], [10.1055, 2.265, 6.5], [3.0813, -0.6094, 8.1556], [13.3087, 3.3113, 8.765], [10.9673, 1.6556, 9.2019], [10.1055, 5.5763, 9.8113], [14.7884, 2.265, 6.5], [7.7642, -0.6094, 8.1556], [8.6259, -3.3113, 8.765], [15.6502, 1.6556, 9.2019], [5.4227, -1.0463, 9.8113], [13.3339, -2.3007, 6.5], [3.056, 1.6556, 7.145], [0.7146, 0.0, 7.5106], [10.9925, -2.6663, 8.1556], [3.9682, 1.0106, 9.8113], [8.6511, 4.3219, 6.5], [7.7389, 1.6556, 7.145], [5.3975, 0.0, 7.5106], [6.3097, 3.9563, 8.1556], [8.6511, 1.0106, 9.8113], [3.9682, -2.3007, 6.5], [12.4217, 1.6556, 7.145], [10.0803, 0.0, 7.5106], [10.9925, 3.9563, 8.1556], [13.3339, 1.0106, 9.8113], [8.6511, -2.3007, 6.5], [7.7389, -4.967, 7.145], [14.7632, 0.0, 7.5106], [6.3097, -2.6663, 8.1556], [8.6511, -5.612, 9.8113], [12.4461, -3.9297, 11.4016], [3.9496, 0.0122, 12.0526], [10.9464, -1.6589, 12.4953], [10.0972, -4.4343, 13.308], [12.3614, -0.5839, 14.6553], [13.2109, -3.4131, 15.3061], [7.7531, 2.6781, 11.4658], [8.6133, 0.0239, 12.0748], [15.6239, -1.6718, 12.5348], [5.4481, 2.2115, 13.2392], [16.9943, -0.6234, 14.7137], [8.6352, 3.4449, 15.2634], [12.4253, 2.6871, 11.4719], [13.2862, 0.0396, 12.0826], [10.9504, 4.973, 12.5203], [10.1037, 2.2288, 13.3342], [2.8864, -0.3349, 14.9407], [13.3424, 3.4847, 15.2471], [7.7403, -3.9411, 11.4677], [17.9578, 0.0235, 12.0683], [6.2641, -1.6597, 12.5333], [14.781, 2.2148, 13.3085], [7.67, -0.5873, 14.6838], [8.7044, -3.3072, 15.2983], [12.4158, -1.6538, 10.4274], [10.0699, -3.3059, 10.7984], [1.5993, 0.6314, 11.4283], [13.3114, -2.3229, 13.048], [3.0918, 1.6733, 13.5814], [0.527, -0.0669, 14.063], [11.0072, -2.5925, 14.7151], [7.7292, 4.9709, 10.4248], [5.4075, 3.3221, 10.8173], [6.3321, 0.6539, 11.4494], [8.6299, 4.2681, 13.0157], [7.7166, 1.6561, 13.8398], [5.2474, -0.0723, 14.0528], [6.2695, 3.9494, 14.7214], [3.0572, -1.6587, 10.423], [10.0724, 3.3233, 10.8101], [11.0079, 0.6749, 11.443], [3.9636, -2.3651, 13.0158], [12.3866, 1.6812, 13.8445], [9.9608, -0.0722, 14.0094], [11.0419, 4.083, 14.7115], [7.7344, -1.6559, 10.438], [5.3917, -3.304, 10.8066], [15.6785, 0.6718, 11.4488], [8.6357, -2.3833, 13.0375], [7.6979, -4.9704, 13.8436], [14.659, -0.0613, 14.035], [6.3433, -2.6232, 14.7281], [1.8191, 1.5785, 15.8789]]}}}, "across [001]": {"the hops in one period of r²SCAN's route, each in some orientation and sense": [4, 5], "limiting hop": {"r²SCAN": 4, "PBEsol": 5, "RPBE": 4}, "migration barrier, eV": {"r²SCAN": 1.28, "PBEsol": 1.47, "RPBE": 1.21, "spread": "0.26 eV, or 19% of their mean size"}, "activation energy, with its formation, eV": {"r²SCAN": 2.44, "PBEsol": 2.75, "RPBE": 2.18, "spread": "0.57 eV, or 23% of their mean size"}, "rates": {"r²SCAN unstable mode, i THz": 3.2, "r²SCAN Vineyard prefactor from form 1, in the fixed cell, THz": 7.5, "prefactor in a method with another limiting hop or lowest form, from r²SCAN's vibrations of those, as used, THz": {"PBEsol": 0.88}, "log10 of the passages over one such saddle each way, per second, over the number of defects in the lowest form": {"100 °C": {"r²SCAN": -4.5, "PBEsol": -7.8, "RPBE": -3.5, "spread": 4.3}, "300 °C": {"r²SCAN": 1.6, "PBEsol": -0.9, "RPBE": 2.2, "spread": 3.1}, "400 °C": {"r²SCAN": 3.3, "PBEsol": 1.0, "RPBE": 3.8, "spread": 2.8}}}, "log10 of the defect's own diffusion coefficient at 300 °C, in cm²/s": {"r²SCAN": -13.5, "PBEsol": -15.3, "RPBE": -13.1}, "log10 of δD, in cm³/s": {"100 °C": {"r²SCAN": -43.5, "PBEsol": -48.0, "RPBE": -40.3, "spread": 7.7}, "300 °C": {"r²SCAN": -32.1, "PBEsol": -35.0, "RPBE": -30.0, "spread": 5.0}, "400 °C": {"r²SCAN": -29.0, "PBEsol": -31.4, "RPBE": -27.2, "spread": 4.2}}, "limiting saddle, in r²SCAN": {"moving atoms": [{"element": "Rh", "off the straight line": 0.5, "neighbours": {"Si": "1 at 2.16, 1 at 3.20", "Rh": "1 at 2.51, 1 at 3.09"}, "Bader charge": -0.49, "moment": 0.51}], "structure": {"elements, in order": "Si20Rh20Si24Rh29", "positions": [[10.1055, -4.3576, 6.5], [12.447, -0.6094, 8.1556], [13.3087, -3.3113, 8.765], [10.9673, -4.967, 9.2019], [10.1055, -1.0463, 9.8113], [5.4227, 2.265, 6.5], [17.1299, -0.6094, 8.1556], [8.6259, 3.3113, 8.765], [6.2845, 1.6556, 9.2019], [14.7884, -1.0463, 9.8113], [10.1055, 2.265, 6.5], [3.0813, -0.6094, 8.1556], [13.3087, 3.3113, 8.765], [10.9673, 1.6556, 9.2019], [10.1055, 5.5763, 9.8113], [14.7884, 2.265, 6.5], [7.7642, -0.6094, 8.1556], [8.6259, -3.3113, 8.765], [15.6502, 1.6556, 9.2019], [5.4227, -1.0463, 9.8113], [13.3339, -2.3007, 6.5], [3.056, 1.6556, 7.145], [0.7146, 0.0, 7.5106], [10.9925, -2.6663, 8.1556], [3.9682, 1.0106, 9.8113], [8.6511, 4.3219, 6.5], [7.7389, 1.6556, 7.145], [5.3975, 0.0, 7.5106], [6.3097, 3.9563, 8.1556], [8.6511, 1.0106, 9.8113], [3.9682, -2.3007, 6.5], [12.4217, 1.6556, 7.145], [10.0803, 0.0, 7.5106], [10.9925, 3.9563, 8.1556], [13.3339, 1.0106, 9.8113], [8.6511, -2.3007, 6.5], [7.7389, -4.967, 7.145], [14.7632, 0.0, 7.5106], [6.3097, -2.6663, 8.1556], [8.6511, -5.612, 9.8113], [12.4404, -3.937, 11.496], [3.9234, 0.028, 12.0792], [10.9206, -1.6612, 12.4984], [10.1069, -4.4419, 13.265], [13.3168, -3.0369, 15.3189], [7.7418, 2.6752, 11.4701], [8.5823, 0.0231, 12.065], [15.6599, -1.7002, 12.5024], [5.3995, 2.2235, 13.3592], [17.0746, -0.5829, 14.6719], [8.673, 3.3972, 15.2675], [12.417, 2.6726, 11.4693], [13.2723, 0.023, 12.0605], [10.9738, 4.9243, 12.5344], [10.0973, 2.1968, 13.3041], [2.9937, -0.6002, 14.6886], [13.3643, 3.1981, 15.2954], [7.7475, -3.933, 11.4375], [17.9997, 0.0128, 12.0636], [6.258, -1.6701, 12.5202], [14.8309, 2.2383, 13.2127], [7.6293, -0.5967, 14.6965], [8.635, -3.2081, 15.25], [12.1864, -0.6222, 14.7163], [12.4203, -1.6548, 10.4252], [10.0787, -3.3036, 10.8134], [1.6523, 0.6719, 11.4477], [13.2931, -2.3113, 13.0535], [3.0428, 1.6846, 13.8555], [0.629, -0.0914, 14.017], [10.9526, -2.6599, 14.6936], [7.7465, 4.9575, 10.4219], [5.3807, 3.3236, 10.835], [6.3129, 0.6739, 11.4449], [8.6371, 4.2543, 13.0282], [7.6868, 1.6654, 13.8396], [5.2679, -0.0881, 14.0197], [6.3379, 4.0462, 14.7561], [3.0486, -1.6512, 10.4415], [10.0769, 3.3125, 10.8166], [10.984, 0.6553, 11.4387], [3.9507, -2.4076, 13.0589], [12.3768, 1.5912, 13.8119], [9.9018, -0.0794, 14.0278], [11.0323, 3.962, 14.7392], [7.7279, -1.656, 10.4151], [5.383, -3.2992, 10.8111], [15.735, 0.6705, 11.4123], [8.6088, -2.3659, 13.0045], [7.7435, -4.964, 13.8008], [14.7604, -0.021, 13.8943], [6.3173, -2.663, 14.724], [13.6658, 0.0295, 16.1509]]}}}}, "for reference, copper's adatom on (111), calculated alike": {"migration barrier, eV": {"r²SCAN": 0.05, "PBEsol": 0.05, "RPBE": 0.05}, "activation energy, with its formation, eV": {"r²SCAN": 0.94, "PBEsol": 0.99, "RPBE": 0.75}}, "doubts": ["Some of these results are doubtful; see the notes after them."], "notes_on_the_results": {"doubts": ["The search found other magnetic states, lower by up to 0.13 eV in r²SCAN and 0.02 eV in RPBE. Their energies are used, but their structures weren't relaxed again. r²SCAN tends to overstate metals' magnetism."]}, "run_times": ["r²SCAN relaxation of the crystal, and its stresses in each functional, in the DFT code (8 atoms): 77 s on 16 vCPUs (AMD EPYC).", "r²SCAN relaxation of the clean face in the DFT code (23 atoms): 25 s on 16 vCPUs (AMD EPYC).", "r²SCAN relaxation, 5 runs (92 to 93 atoms): 9 to 12 s each on one H100.", "r²SCAN single point, with a search for lower electronic states, in the DFT code, 10 runs (92 to 93 atoms): 25 to 39 s each on one H100.", "PBEsol single point, with a search for lower electronic states, in the DFT code, 10 runs (92 to 93 atoms): 15 to 29 s each on one H100.", "RPBE single point, with a search for lower electronic states, in the DFT code, 10 runs (92 to 93 atoms): 15 to 35 s each on one H100.", "r²SCAN vibrations in the DFT code (92 atoms): 122 s on one H100.", "search for forms and paths on a learned potential (93 atoms): 1,869 s on 16 vCPUs (Intel Xeon).", "r²SCAN single points on proposed structures in the DFT code, 4 runs (93 atoms): 14 to 22 s each on one H100.", "r²SCAN climbing-image elastic band in the DFT code, 6 runs (93 atoms): 24 to 75 s each on one H100.", "r²SCAN vibrations, for some of the atoms, in the DFT code, 20 runs (93 atoms): 120 to 146 s each on one H100.", "search for forms and paths on a learned potential (93 atoms): 1,127 s on 32 vCPUs (Intel Xeon)."]}